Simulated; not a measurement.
{"series": "XPS lines: the O vacancy in a stack of SiO₂ on strained Si₀.₇₅Ge₀.₂₅(001), by its depth at interface 2, strained Si₀.₇₅Ge₀.₂₅(001) under SiO₂", "what_changes": "its depth. The atom with the hole differs too, as each member says", "about": "These values are gathered from the members' own records, and the series may have further members that aren't given here. A pair of members is compared in the methods that have both. The methods disagree on it if two put it in opposite orders, each by more than any stated margin, and it's otherwise too close to tell if one is within that margin. Signs are counted likewise. A percentage is null where the mean size is within the margin. Agreement between methods doesn't show that they're right.", "quantities": [{"quantity": "the change that the defect makes in an atom's O 1s binding energy, in eV, with the defect in charge 0", "methods_and_checks": ["XPS binding energies by ΔSCF in VASP 6.6.1, with plane waves to 420 eV and PAW potentials, in the screened hybrid HSE06, the meta-GGA r²SCAN and the GGA PBEsol, each self-consistent. A binding energy is the total energy with one core electron taken from one atom, less the ground state's, with the atoms held. The valence electrons relax about the hole. The hole is spherical and has no spin, and the other core electrons are frozen, so there are no multiplets, spin–orbit splittings, satellites or widths. The structures were relaxed beforehand in our DFT code's HSE06. The runs have the one k-point (¼, ¼, ¼). The electron leaves the cell, and the hole's periodic images are removed by this study's own solution of Komsa and Pasquarello's model, with the layers' calculated optical permittivities. That leaves a lone hole at its nearest interface, with the thick layer on each side going on for ever, and with any layer of under 8.5 Å between them as it is. No layer has free carriers. The defect has the lowest form that a search found near its site, from starts that were built by rule or proposed by learned potentials. It's named as it was built, and its bonds show what it became. Only a few of the added and near atoms have a hole. Most near ones were picked for a bond to an added atom or for the largest change of their potential in our DFT code, so they aren't typical. Each charge has the spin that a search for lower electronic states found in our DFT code, and keeps it with the hole. Of the charges that stayed at the defect, those given are up to three that HSE06 has lowest as the Fermi level crosses the gap of Si₀.₇₅Ge₀.₂₅, with the one at its top, and the neutral one of a bare O vacancy. None under −4 was tried, and those over +4 only for some impurities and added protons. The defect's own images are removed by that model too, with static permittivities, and its cell is lined up with the clean stack at the far atoms. Each binding energy is calculated as a difference from the same line in a gas, and put on an absolute scale by the measured O 1s at 539.9 eV in H₂O (as given in Huang, J. Chem. Theory Comput., 20, 7990, 2024). A shift uses no measured value. The valence edge of Si₀.₇₅Ge₀.₂₅ is its bulk's, at the layer's middle in the clean stack, in each functional's own bands, and a crystal's includes spin–orbit coupling. Its distance from this cell's last filled level is our DFT code's, with r²SCAN's for PBEsol. A measurement from the Fermi level is higher by that level's height over the edge. Against measurements, this study's HSE06 values (r²SCAN's at metals) were off on average by 0.32 eV (28.4%) in 55 shifts of atoms at interfaces or defects (with the right sign in 50 of the 51 of 0.3 eV or more), 0.33 eV (12.1%) in 16 shifts between layers (with the right sign in 16 of the 16 of 0.3 eV or more) and 0.42 eV (42% of a typical shift of 1 eV) in 38 lines counted from another element's or from a metal's Fermi level. Our marks are 25% with nine right signs in ten for each of the first two groups, and 0.5 eV for the third. By those, the first misses. Without GeO₂'s values, whose miss led us to change Ge's PAW file, the first group was 0.29 eV (26.6%) off, and the first misses. 49 more measured values have no calculated one. A measured peak's assignment to a bonding is itself often inferred, and some were measured on another shell, as Ga's and Ge's 3d. Of the shifts in the first two groups, O's 12 were 0.50 eV (32.1%) off. As a test of the frozen core, HSE06's shifts between gas molecules were set against all-electron ΔSCF in PySCF: O 1s was, on average over 15 shifts, 0.02 eV (1%) off. Each value is one atom's, in one small model, and atoms of one bonding differ by a few tenths of an eV in a glass. The core is frozen but for the hole."], "members": [{"member": "a vacancy of O (built at O182), 5.6 Å into the amorphous SiO₂ from interface 2: O181, 4.0 Å from the defect's centre, with bonds to two Si", "HSE06": 0.04, "r²SCAN": 0.04, "PBEsol": 0.03}, {"member": "a vacancy of O (built at O150), 4.5 Å into the amorphous SiO₂ from interface 2: O149, 2.4 Å from the defect's centre, with bonds to two Si", "HSE06": -0.11, "r²SCAN": -0.11, "PBEsol": -0.11}, {"member": "a vacancy of O (built at O165), 3.0 Å into the amorphous SiO₂ from interface 2: O194, 2.6 Å from the defect's centre, with bonds to two Si", "HSE06": -0.29, "r²SCAN": -0.29, "PBEsol": -0.29}, {"member": "a vacancy of O (built at O189), 2.2 Å into the amorphous SiO₂ from interface 2: O165, 2.6 Å from the defect's centre, with bonds to two Si", "HSE06": -0.31, "r²SCAN": -0.32, "PBEsol": -0.32}, {"member": "a vacancy of O (built at O160), 0.7 Å into the amorphous SiO₂ from interface 2: O151, 3.4 Å from the defect's centre, with bonds to two Si", "HSE06": 0.02, "r²SCAN": 0.01, "PBEsol": 0.0}, {"member": "a vacancy of O (built at O205), 0.2 Å into the Si₀.₇₅Ge₀.₂₅ from interface 2: O151, 3.1 Å from the defect's centre, with bonds to two Si", "HSE06": 0.05, "r²SCAN": 0.04, "PBEsol": 0.03}], "agreement": {"margin": 0.1, "all methods": {"on_each_member's_sign": {"agree": 3, "disagree": 0, "too_close_to_tell": 3}, "on_each_pair's_order": {"agree": 11, "disagree": 0, "too_close_to_tell": 4}}, "r²SCAN against HSE06": {"on_each_member's_sign": {"agree": 3, "disagree": 0, "too_close_to_tell": 3}, "on_each_pair's_order": {"agree": 11, "disagree": 0, "too_close_to_tell": 4}, "mean_difference": -0.005, "mean_absolute_difference_as_percent_of_the_mean_size": 3.7, "mean_absolute_difference_in_changes_between_members_as_percent_of_their_mean_size": 3.1}, "PBEsol against HSE06": {"on_each_member's_sign": {"agree": 3, "disagree": 0, "too_close_to_tell": 3}, "on_each_pair's_order": {"agree": 11, "disagree": 0, "too_close_to_tell": 4}, "mean_difference": -0.01, "mean_absolute_difference_as_percent_of_the_mean_size": 7.3, "mean_absolute_difference_in_changes_between_members_as_percent_of_their_mean_size": 5.5}}}, {"quantity": "the change that the defect makes in an atom's Si 2p binding energy, in eV, with the defect in charge 0", "methods_and_checks": ["XPS binding energies by ΔSCF in VASP 6.6.1, with plane waves to 420 eV and PAW potentials, in the screened hybrid HSE06, the meta-GGA r²SCAN and the GGA PBEsol, each self-consistent. A binding energy is the total energy with one core electron taken from one atom, less the ground state's, with the atoms held. The valence electrons relax about the hole. The hole is spherical and has no spin, and the other core electrons are frozen, so there are no multiplets, spin–orbit splittings, satellites or widths. The structures were relaxed beforehand in our DFT code's HSE06. The runs have the one k-point (¼, ¼, ¼). The electron leaves the cell, and the hole's periodic images are removed by this study's own solution of Komsa and Pasquarello's model, with the layers' calculated optical permittivities. That leaves a lone hole at its nearest interface, with the thick layer on each side going on for ever, and with any layer of under 8.5 Å between them as it is. No layer has free carriers. The defect has the lowest form that a search found near its site, from starts that were built by rule or proposed by learned potentials. It's named as it was built, and its bonds show what it became. Only a few of the added and near atoms have a hole. Most near ones were picked for a bond to an added atom or for the largest change of their potential in our DFT code, so they aren't typical. Each charge has the spin that a search for lower electronic states found in our DFT code, and keeps it with the hole. Of the charges that stayed at the defect, those given are up to three that HSE06 has lowest as the Fermi level crosses the gap of Si₀.₇₅Ge₀.₂₅, with the one at its top, and the neutral one of a bare O vacancy. None under −4 was tried, and those over +4 only for some impurities and added protons. The defect's own images are removed by that model too, with static permittivities, and its cell is lined up with the clean stack at the far atoms. Each binding energy is calculated as a difference from the same line in a gas, and put on an absolute scale by the measured Si 2p at 107.3 eV in SiH₄ (as given in Ozaki, arXiv:1607.05544, 2016). A shift uses no measured value. The valence edge of Si₀.₇₅Ge₀.₂₅ is its bulk's, at the layer's middle in the clean stack, in each functional's own bands, and a crystal's includes spin–orbit coupling. Its distance from this cell's last filled level is our DFT code's, with r²SCAN's for PBEsol. A measurement from the Fermi level is higher by that level's height over the edge. Against measurements, this study's HSE06 values (r²SCAN's at metals) were off on average by 0.32 eV (28.4%) in 55 shifts of atoms at interfaces or defects (with the right sign in 50 of the 51 of 0.3 eV or more), 0.33 eV (12.1%) in 16 shifts between layers (with the right sign in 16 of the 16 of 0.3 eV or more) and 0.42 eV (42% of a typical shift of 1 eV) in 38 lines counted from another element's or from a metal's Fermi level. Our marks are 25% with nine right signs in ten for each of the first two groups, and 0.5 eV for the third. By those, the first misses. Without GeO₂'s values, whose miss led us to change Ge's PAW file, the first group was 0.29 eV (26.6%) off, and the first misses. 49 more measured values have no calculated one. A measured peak's assignment to a bonding is itself often inferred, and some were measured on another shell, as Ga's and Ge's 3d. Of the shifts in the first two groups, Si's 36 were 0.20 eV (10.8%) off. As a test of the frozen core, HSE06's shifts between gas molecules were set against all-electron ΔSCF in PySCF: Si 2p was, on average over 5 shifts, 0.26 eV (12%) too large. Each value is one atom's, in one small model, and atoms of one bonding differ by a few tenths of an eV in a glass. The core is frozen but for the hole."], "members": [{"member": "a vacancy of O (built at O182), 5.6 Å into the amorphous SiO₂ from interface 2: Si132, 1.4 Å from the defect's centre, with bonds to three O and one Si", "HSE06": -0.57, "r²SCAN": -0.63, "PBEsol": -0.54}, {"member": "a vacancy of O (built at O182), 5.6 Å into the amorphous SiO₂ from interface 2: Si141, 1.3 Å from the defect's centre, with bonds to three O and one Si", "HSE06": -0.56, "r²SCAN": -0.61, "PBEsol": -0.52}, {"member": "a vacancy of O (built at O150), 4.5 Å into the amorphous SiO₂ from interface 2: Si136, 1.3 Å from the defect's centre, with bonds to three O and one Si", "HSE06": -0.55, "r²SCAN": -0.62, "PBEsol": -0.5}, {"member": "a vacancy of O (built at O150), 4.5 Å into the amorphous SiO₂ from interface 2: Si141, 1.3 Å from the defect's centre, with bonds to three O and one Si", "HSE06": -0.59, "r²SCAN": -0.64, "PBEsol": -0.55}, {"member": "a vacancy of O (built at O165), 3.0 Å into the amorphous SiO₂ from interface 2: Si116, 1.3 Å from the defect's centre, with bonds to three O and one Si", "HSE06": -0.66, "r²SCAN": -0.7, "PBEsol": -0.6}, {"member": "a vacancy of O (built at O165), 3.0 Å into the amorphous SiO₂ from interface 2: Si136, 1.4 Å from the defect's centre, with bonds to three O and one Si", "HSE06": -0.65, "r²SCAN": -0.69, "PBEsol": -0.59}, {"member": "a vacancy of O (built at O189), 2.2 Å into the amorphous SiO₂ from interface 2: Si129, 1.3 Å from the defect's centre, with bonds to three O and one Si", "HSE06": -0.53, "r²SCAN": -0.59, "PBEsol": -0.51}, {"member": "a vacancy of O (built at O189), 2.2 Å into the amorphous SiO₂ from interface 2: Si136, 1.4 Å from the defect's centre, with bonds to three O and one Si", "HSE06": -0.74, "r²SCAN": -0.82, "PBEsol": -0.77}, {"member": "a vacancy of O (built at O160), 0.7 Å into the amorphous SiO₂ from interface 2: Si139, 1.3 Å from the defect's centre, with bonds to three O and one Si", "HSE06": -0.94, "r²SCAN": -1.0, "PBEsol": -0.92}, {"member": "a vacancy of O (built at O160), 0.7 Å into the amorphous SiO₂ from interface 2: Si3, 1.4 Å from the defect's centre, with bonds to three Si and one O", "HSE06": -0.43, "r²SCAN": -0.49, "PBEsol": -0.41}, {"member": "a vacancy of O (built at O205), 0.2 Å into the Si₀.₇₅Ge₀.₂₅ from interface 2: Si3, 1.4 Å from the defect's centre, with bonds to two Si and one O", "HSE06": -0.67, "r²SCAN": -0.73, "PBEsol": -0.64}, {"member": "a vacancy of O (built at O205), 0.2 Å into the Si₀.₇₅Ge₀.₂₅ from interface 2: Si4, 1.4 Å from the defect's centre, with bonds to two Si and one O", "HSE06": -0.67, "r²SCAN": -0.73, "PBEsol": -0.64}], "agreement": {"margin": 0.1, "all methods": {"on_each_member's_sign": {"agree": 12, "disagree": 0}, "on_each_pair's_order": {"agree": 30, "disagree": 0, "too_close_to_tell": 36}}, "r²SCAN against HSE06": {"on_each_member's_sign": {"agree": 12, "disagree": 0}, "on_each_pair's_order": {"agree": 32, "disagree": 0, "too_close_to_tell": 34}, "mean_difference": -0.0575, "mean_absolute_difference_as_percent_of_the_mean_size": 9.1, "mean_absolute_difference_in_changes_between_members_as_percent_of_their_mean_size": 9.0}, "PBEsol against HSE06": {"on_each_member's_sign": {"agree": 12, "disagree": 0}, "on_each_pair's_order": {"agree": 30, "disagree": 0, "too_close_to_tell": 36}, "mean_difference": 0.0308, "mean_absolute_difference_as_percent_of_the_mean_size": 5.7, "mean_absolute_difference_in_changes_between_members_as_percent_of_their_mean_size": 18.3}}}]}